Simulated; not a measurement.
{"formula": "CaAtBr", "space_group": "C2/m", "property": "refractive index and optical absorption", "method": {"name": "r²SCAN+rVV10 by independent particles, moved to HSE06's gap, without excitons, local fields, phonons or spin–orbit coupling", "program": "dft", "known_error": "In our tests on 54 crystals with direct gaps over 1.2 eV, it missed the refractive index measured below the gap by 3% on average, while Abbe numbers were about a quarter too high, and absorption near the edge was often only half the measured."}, "notes": ["Local fields would lower the index and the absorption most for light polarised perpendicular to its layers. In our tests on four layered semiconductors, that index less the one within the layers was 0.2 to 0.6 too high, so a large birefringence may be half the real one, and a small one many times too small or of the wrong sign. If p, d or f levels of At form a band edge, spin–orbit coupling mixes them, which can brighten a weak or forbidden transition, though not one that parity forbids, and can shrink the spread between polarisations.", "The onsets rest on HSE06's gap, which is too narrow in such halides, and leave out excitons, which lower a real edge and so take back part of that error. In our tests on five, that gap lay from 1.5 eV under the measured edge of absorption to 0.3 above it.", "Coordinates of k are in the reciprocal axes of the conventional cell.", "The remaining notes are on the crystal's structure and ground state.", "Nearly all the compounds of At from which the hull is built are copies of like elements' compounds, so a missing competing phase is likelier than usual.", "Spin–orbit coupling, left out unless a result names it, is strong in At. In our r²SCAN tests it raised four astatides' formation energies by 0.2 eV per At atom, lowered KAtF₄'s by as much, and narrowed the astatides' gaps by up to 0.9 eV.", "The gap in r²SCAN+rVV10 is typically 20 to 30% too narrow, by our tests.", "With spin–orbit coupling a gap in r²SCAN+rVV10 is usually too narrow, so it needn't be nearer the real one than the gap without."], "caution": "Some of these results are doubtful; see the notes after them.", "structure": {"cell": {"a": 15.045, "b": 4.413, "c": 7.531, "beta": 114.28}, "sites": [["Ca", "4i", 0.2497, 0, 0.2583], ["At", "4i", 0.1089, 0, 0.8018], ["Br", "4i", 0.3589, 0, 0.677]], "relaxed_in": "r²SCAN+rVV10", "starting_structure": "a guess, made by putting other elements into another crystal's structure, with its cell estimated from like compounds, by learned potentials and a fit to DFT's volumes"}, "values": {"refractive_index_at_long_wavelengths": 1.94, "electronic_permittivity": 3.77, "refractive_index_at_589_nm": 2.0, "refractive_index_at_589_nm_by_polarisation": {"at 6° from a": 1.98, "nearly perpendicular to the ab plane": 2.0, "along b": 2.02}, "birefringence_at_long_wavelengths": 0.026, "birefringence_at_589_nm": 0.032, "abbe_number": 22, "onset_of_direct_absorption_at_1_per_μm_eV": 4.62, "onset_above_band_gap_eV": 0.18, "onset_of_direct_absorption_at_10_per_μm_eV": 4.93, "direct_absorption_at_589_nm_per_μm": 0, "efficiency_of_an_ideal_solar_cell_0.5_μm_thick_by_direct_absorption_percent": 0.0}, "ground_state": {"method": "r²SCAN+rVV10", "program": "dft", "energy_above_hull_meV_per_atom": 7, "magnetic_order": "none"}, "notes_on_the_results": {"notes": ["Every transition is moved up by 0.46 eV, which makes the least direct gap 4.44 eV, as in HSE06. That is also its band gap.", "The transition across r²SCAN+rVV10's least direct gap, at the zone-boundary point k = (1, 0, 0), is forbidden or nearly so: its Kane energy 2|p|²/m is under 0.01 eV. The first transition at that point whose mean Kane energy is 1 eV or more lies 0.37 eV higher.", "Some polarisation reaches 1 per μm at 4.57 eV, and at 4.96 eV all of them do, a spread of 0.39 eV. The first polarisation lies along b and the last at 8° from c, 90° apart.", "Up to 11 eV, the mean ε₂, smoothed by 0.1 eV, has peaks of 5.0 at 5.9 eV and 6.4 at 7.6 eV.", "Spin–orbit coupling, which is left out, narrows the least direct gap by 0.84 eV, and may move the onsets by as much."]}, "run_times": {"this_property": ["HSE06 single point with band energies (6 atoms, 36 k-points, bands at 3 k-points): 35 s on 16 vCPUs (Intel Xeon).", "r²SCAN+rVV10 single point with independent-particle optics, 2 runs (6 atoms, 80 k-points): 38 s (1 k-point for the optics, 29 empty bands) and 11 min (49 empty bands, k·p interpolation between the k-points) on 4 vCPUs (Intel Xeon).", "Together these used 56 vCPU-minutes."]}}